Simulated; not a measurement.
{"series": "Guests on P's site in GaP (F-43m)", "what_changes": "the guest", "about": "These values are gathered from the members' own records, and the series may have further members that aren't given here. A pair of members is compared in the methods that have both. The methods disagree on it if two put it in opposite orders, each by more than any stated margin, and it's otherwise too close to tell if one is within that margin. Signs are counted likewise. A percentage is null where the mean size is within the margin. Agreement between methods doesn't show that they're right.", "quantities": [{"quantity": "the donor level, at which it stops being positive, in eV below the conduction-band bottom", "methods_and_checks": ["Each member is one guest atom in a supercell at one k-point, corrected for the cell's size, and usually by a larger cell in r²SCAN, which in narrow gaps has four. With VASP its structures were searched for in PBEsol and relaxed in r²SCAN, with rVV10 where that is named. The hybrids HSE06 and DD-RSH-CAM, in our DFT code, start mainly from those and from each other's, and r²SCAN's levels are set against HSE06's band edges, so the three aren't independent. Spin–orbit coupling is left out. Where an element has several sites, members may be on different ones. A value that isn't settled is left out, and the members' own records have further doubts. On 104 measured levels r²SCAN was 14% of the gap off on average, which passed our mark. It missed on 3d metals on a site and in Ge. On 105 measured levels HSE06 was 13% of the gap off on average, which passed our mark. It missed on 3d metals on a site, on interstitials and in Ge. On 98 measured levels DD-RSH-CAM was 16% of the gap off on average, which passed our mark. It missed on 3d metals on a site, on interstitials, in Ge, on single acceptors, on interstitial hydrogen and on 3d metals. The tests of the method as it's run here weren't blind: the calculation, and our rules for which values count, were refined after results on those cases had been seen, though nothing was fitted to them. In earlier blind tests against measurement, all three passed our mark on hydrogen and missed it on single donors, and r²SCAN passed it on 3d metals and missed it on single acceptors. A level in the gap is never negative, so the tally of signs says nothing here."], "members": [{"member": "H", "note": "It is (+2/0) in each method.", "r²SCAN": 1.52, "HSE06": 1.47, "DD-RSH-CAM": 1.52}, {"member": "B", "note": "None is counted, though there may be one, in each method."}, {"member": "C", "note": "None was found in each method."}, {"member": "N", "note": "None was found in HSE06 and DD-RSH-CAM. None is counted, though there may be one, in r²SCAN."}, {"member": "O", "note": "It is (+1/−1) in DD-RSH-CAM. It was also given starting structures that our other runs suggested, which other members may have lacked.", "r²SCAN": 0.97, "HSE06": 0.86, "DD-RSH-CAM": 0.89}, {"member": "F", "note": "It is (+2/0) in each method.", "r²SCAN": 1.52, "HSE06": 1.46, "DD-RSH-CAM": 1.54}, {"member": "Si", "note": "None was found in r²SCAN. None is counted, though there may be one, in HSE06 and DD-RSH-CAM."}, {"member": "S", "note": "It is probably shallower than is given in r²SCAN. A spread carrier makes it less sure in HSE06 and DD-RSH-CAM.", "r²SCAN": 0.01, "HSE06": 0.08, "DD-RSH-CAM": 0.12}, {"member": "Cl", "note": "It is (+2/0) in HSE06 and DD-RSH-CAM.", "r²SCAN": 0.74, "HSE06": 0.72, "DD-RSH-CAM": 0.76}, {"member": "Ge", "note": "None is counted, though there may be one, in r²SCAN.", "HSE06": 2.16, "DD-RSH-CAM": 2.11}, {"member": "As", "note": "None was found in each method."}, {"member": "Se", "note": "A hydrogen-like model gives it in r²SCAN. A spread carrier makes it less sure in HSE06 and DD-RSH-CAM.", "r²SCAN": 0.03, "HSE06": 0.06, "DD-RSH-CAM": 0.12}, {"member": "Br", "r²SCAN": 0.36, "HSE06": 0.3, "DD-RSH-CAM": 0.32}, {"member": "Sn", "r²SCAN": 1.93, "HSE06": 1.99, "DD-RSH-CAM": 1.95}, {"member": "Sb", "note": "None was found in r²SCAN and HSE06. None is counted, though there may be one, in DD-RSH-CAM."}, {"member": "Te", "note": "A hydrogen-like model gives it in each method.", "r²SCAN": 0.03, "HSE06": 0.03, "DD-RSH-CAM": 0.03}, {"member": "I", "r²SCAN": 0.51, "HSE06": 0.46, "DD-RSH-CAM": 0.48}, {"member": "Bi", "note": "None is counted, though there may be one, in r²SCAN.", "HSE06": 2.12, "DD-RSH-CAM": 2.07}], "agreement": {"margin": 0.05, "all methods": {"on_each_member's_sign": {"agree": 9, "disagree": 0, "too_close_to_tell": 3}, "on_each_pair's_order": {"agree": 61, "disagree": 0, "too_close_to_tell": 5}}, "DD-RSH-CAM against HSE06": {"on_each_member's_sign": {"agree": 11, "disagree": 0, "too_close_to_tell": 1}, "on_each_pair's_order": {"agree": 61, "disagree": 0, "too_close_to_tell": 5}, "mean_difference": 0.0167, "mean_absolute_difference_as_percent_of_the_mean_size": 4.1, "mean_absolute_difference_in_changes_between_members_as_percent_of_their_mean_size": 5.2}, "r²SCAN against HSE06": {"on_each_member's_sign": {"agree": 7, "disagree": 0, "too_close_to_tell": 3}, "on_each_pair's_order": {"agree": 41, "disagree": 0, "too_close_to_tell": 4}, "mean_difference": 0.019, "mean_absolute_difference_as_percent_of_the_mean_size": 6.9, "mean_absolute_difference_in_changes_between_members_as_percent_of_their_mean_size": 8.5}}}, {"quantity": "the acceptor level, at which it turns negative, in eV above the valence-band top", "methods_and_checks": ["Each member is one guest atom in a supercell at one k-point, corrected for the cell's size, and usually by a larger cell in r²SCAN, which in narrow gaps has four. With VASP its structures were searched for in PBEsol and relaxed in r²SCAN, with rVV10 where that is named. The hybrids HSE06 and DD-RSH-CAM, in our DFT code, start mainly from those and from each other's, and r²SCAN's levels are set against HSE06's band edges, so the three aren't independent. Spin–orbit coupling is left out. Where an element has several sites, members may be on different ones. A value that isn't settled is left out, and the members' own records have further doubts. On 104 measured levels r²SCAN was 14% of the gap off on average, which passed our mark. It missed on 3d metals on a site and in Ge. On 105 measured levels HSE06 was 13% of the gap off on average, which passed our mark. It missed on 3d metals on a site, on interstitials and in Ge. On 98 measured levels DD-RSH-CAM was 16% of the gap off on average, which passed our mark. It missed on 3d metals on a site, on interstitials, in Ge, on single acceptors, on interstitial hydrogen and on 3d metals. The tests of the method as it's run here weren't blind: the calculation, and our rules for which values count, were refined after results on those cases had been seen, though nothing was fitted to them. In earlier blind tests against measurement, all three passed our mark on hydrogen and missed it on single donors, and r²SCAN passed it on 3d metals and missed it on single acceptors. A level in the gap is never negative, so the tally of signs says nothing here."], "members": [{"member": "H", "r²SCAN": 1.51, "HSE06": 1.58, "DD-RSH-CAM": 1.59}, {"member": "B", "note": "A spread carrier makes it less sure in HSE06 and DD-RSH-CAM. It isn't settled in r²SCAN.", "HSE06": 0.25, "DD-RSH-CAM": 0.35}, {"member": "C", "note": "A hydrogen-like model gives it in each method.", "r²SCAN": 0.06, "HSE06": 0.06, "DD-RSH-CAM": 0.06}, {"member": "N", "note": "None is counted, though there may be one, in r²SCAN.", "HSE06": 2.15, "DD-RSH-CAM": 2.16}, {"member": "O", "note": "It is (+1/−1) in DD-RSH-CAM. It was also given starting structures that our other runs suggested, which other members may have lacked.", "r²SCAN": 1.44, "HSE06": 1.43, "DD-RSH-CAM": 1.42}, {"member": "F", "note": "It is (0/−2) in each method.", "r²SCAN": 1.92, "HSE06": 1.97, "DD-RSH-CAM": 2.03}, {"member": "Si", "r²SCAN": 0.21, "HSE06": 0.33, "DD-RSH-CAM": 0.43}, {"member": "S", "note": "None was found in each method."}, {"member": "Cl", "note": "It is (0/−2) in HSE06 and DD-RSH-CAM.", "r²SCAN": 2.17, "HSE06": 2.23, "DD-RSH-CAM": 2.27}, {"member": "Ge", "r²SCAN": 0.26, "HSE06": 0.4, "DD-RSH-CAM": 0.51}, {"member": "As", "note": "None was found in each method."}, {"member": "Se", "note": "None was found in each method."}, {"member": "Br", "note": "None was found in each method."}, {"member": "Sn", "r²SCAN": 0.77, "HSE06": 0.7, "DD-RSH-CAM": 0.81}, {"member": "Sb", "note": "None was found in r²SCAN and HSE06. None is counted, though there may be one, in DD-RSH-CAM."}, {"member": "Te", "note": "None was found in each method."}, {"member": "I", "note": "None is counted, though there may be one, in each method."}, {"member": "Bi", "note": "None was found in HSE06 and DD-RSH-CAM. None is counted, though there may be one, in r²SCAN."}], "agreement": {"margin": 0.05, "all methods": {"on_each_member's_sign": {"agree": 10, "disagree": 0}, "on_each_pair's_order": {"agree": 44, "disagree": 0, "too_close_to_tell": 1}}, "DD-RSH-CAM against HSE06": {"on_each_member's_sign": {"agree": 10, "disagree": 0}, "on_each_pair's_order": {"agree": 45, "disagree": 0}, "mean_difference": 0.053, "mean_absolute_difference_as_percent_of_the_mean_size": 5.0, "mean_absolute_difference_in_changes_between_members_as_percent_of_their_mean_size": 5.7}, "r²SCAN against HSE06": {"on_each_member's_sign": {"agree": 8, "disagree": 0}, "on_each_pair's_order": {"agree": 27, "disagree": 0, "too_close_to_tell": 1}, "mean_difference": -0.045, "mean_absolute_difference_as_percent_of_the_mean_size": 6.0, "mean_absolute_difference_in_changes_between_members_as_percent_of_their_mean_size": 8.5}}}, {"quantity": "formation energy from the elements at 0 K, with the Fermi level in mid-gap, in eV", "methods_and_checks": ["The guest comes from its element at 0 K, and any atom that it replaces returns to its own, so no compound limits their chemical potentials. The Fermi level is in the middle of HSE06's gap, and each method has its own lowest charge there. The elements have r²SCAN's structures and magnetic orders in each method, but for weak moments and moves worth under 0.05 eV, and any change that r²SCAN found in a larger supercell is added in each. Unless it's noted otherwise, the r²SCAN and rev-vdW-DF2 values are VASP's, shifted by our DFT code's difference from it on single points in r²SCAN. The HSE06 value comes from the same code and supercells as its levels, with no dispersion forces. The rev-vdW-DF2 value comes from single points in VASP on r²SCAN's structures and spins, at each charge within 0.5 eV of the lowest in r²SCAN. HSE06's and rev-vdW-DF2's formation energies haven't been checked against measurements."], "members": [{"member": "H", "r²SCAN": 3.46, "HSE06": 3.48, "rev-vdW-DF2": 2.95}, {"member": "B", "r²SCAN": 2.43, "HSE06": 2.54, "rev-vdW-DF2": 2.0}, {"member": "C", "r²SCAN": 2.25, "HSE06": 2.32, "rev-vdW-DF2": 1.91}, {"member": "N", "r²SCAN": 1.16, "HSE06": 1.3, "rev-vdW-DF2": 0.81}, {"member": "O", "note": "The charge in mid-gap is +1 in r²SCAN, +1 in HSE06, 0 in rev-vdW-DF2. It was also given starting structures that our other runs suggested, which other members may have lacked.", "r²SCAN": -0.25, "HSE06": -0.13, "rev-vdW-DF2": -0.63}, {"member": "F", "r²SCAN": -0.64, "HSE06": -0.47, "rev-vdW-DF2": -0.97}, {"member": "Si", "r²SCAN": 1.45, "HSE06": 1.53, "rev-vdW-DF2": 1.25}, {"member": "S", "r²SCAN": 0.0, "HSE06": -0.01, "rev-vdW-DF2": -0.02}, {"member": "Cl", "r²SCAN": 1.33, "HSE06": 1.44, "rev-vdW-DF2": 1.25}, {"member": "Ge", "r²SCAN": 1.36, "HSE06": 1.46, "rev-vdW-DF2": 1.21}, {"member": "As", "r²SCAN": 0.21, "HSE06": 0.21, "rev-vdW-DF2": 0.24}, {"member": "Se", "r²SCAN": 0.17, "HSE06": 0.13, "rev-vdW-DF2": 0.25}, {"member": "Br", "r²SCAN": 1.83, "HSE06": 1.79, "rev-vdW-DF2": 1.85}, {"member": "Sn", "r²SCAN": 2.32, "HSE06": 2.42, "rev-vdW-DF2": 2.11}, {"member": "Sb", "r²SCAN": 1.17, "HSE06": 1.17, "rev-vdW-DF2": 1.23}, {"member": "Te", "r²SCAN": 1.01, "HSE06": 0.94, "rev-vdW-DF2": 1.11}, {"member": "I", "r²SCAN": 2.6, "HSE06": 2.53, "rev-vdW-DF2": 2.56}, {"member": "Bi", "r²SCAN": 1.95, "HSE06": 1.93, "rev-vdW-DF2": 1.93}], "agreement": {"margin": 0.1, "all methods": {"on_each_member's_sign": {"agree": 17, "disagree": 0, "too_close_to_tell": 1}, "on_each_pair's_order": {"agree": 135, "disagree": 3, "too_close_to_tell": 15}}, "HSE06 against r²SCAN": {"on_each_member's_sign": {"agree": 17, "disagree": 0, "too_close_to_tell": 1}, "on_each_pair's_order": {"agree": 146, "disagree": 0, "too_close_to_tell": 7}, "mean_difference": 0.0428, "mean_absolute_difference_as_percent_of_the_mean_size": 5.0, "mean_absolute_difference_in_changes_between_members_as_percent_of_their_mean_size": 7.0}, "rev-vdW-DF2 against r²SCAN": {"on_each_member's_sign": {"agree": 17, "disagree": 0, "too_close_to_tell": 1}, "on_each_pair's_order": {"agree": 136, "disagree": 2, "too_close_to_tell": 15}, "mean_difference": -0.154, "mean_absolute_difference_as_percent_of_the_mean_size": 13.1, "mean_absolute_difference_in_changes_between_members_as_percent_of_their_mean_size": 17.7}}}, {"quantity": "its charge with the Fermi level in mid-gap", "methods_and_checks": ["Each member is one guest atom in a supercell at one k-point, corrected for the cell's size, and usually by a larger cell in r²SCAN, which in narrow gaps has four. With VASP its structures were searched for in PBEsol and relaxed in r²SCAN, with rVV10 where that is named. The hybrids HSE06 and DD-RSH-CAM, in our DFT code, start mainly from those and from each other's, and r²SCAN's levels are set against HSE06's band edges, so the three aren't independent. Spin–orbit coupling is left out. Where an element has several sites, members may be on different ones. A value that isn't settled is left out, and the members' own records have further doubts. On 104 measured levels r²SCAN was 14% of the gap off on average, which passed our mark. It missed on 3d metals on a site and in Ge. On 105 measured levels HSE06 was 13% of the gap off on average, which passed our mark. It missed on 3d metals on a site, on interstitials and in Ge. On 98 measured levels DD-RSH-CAM was 16% of the gap off on average, which passed our mark. It missed on 3d metals on a site, on interstitials, in Ge, on single acceptors, on interstitial hydrogen and on 3d metals. The tests of the method as it's run here weren't blind: the calculation, and our rules for which values count, were refined after results on those cases had been seen, though nothing was fitted to them. In earlier blind tests against measurement, all three passed our mark on hydrogen and missed it on single donors, and r²SCAN passed it on 3d metals and missed it on single acceptors. In the tallies, a charge of 0 or two equal charges count as too close to tell."], "members": [{"member": "H", "r²SCAN": 0.0, "HSE06": 0.0, "DD-RSH-CAM": 0.0}, {"member": "B", "r²SCAN": -2.0, "HSE06": -2.0, "DD-RSH-CAM": -2.0}, {"member": "C", "r²SCAN": -1.0, "HSE06": -1.0, "DD-RSH-CAM": -1.0}, {"member": "N", "r²SCAN": 0.0, "HSE06": 0.0, "DD-RSH-CAM": 0.0}, {"member": "O", "note": "It was also given starting structures that our other runs suggested, which other members may have lacked.", "r²SCAN": 1.0, "HSE06": 1.0, "DD-RSH-CAM": 1.0}, {"member": "F", "r²SCAN": 0.0, "HSE06": 0.0, "DD-RSH-CAM": 0.0}, {"member": "Si", "r²SCAN": -1.0, "HSE06": -1.0, "DD-RSH-CAM": -1.0}, {"member": "S", "r²SCAN": 1.0, "HSE06": 1.0, "DD-RSH-CAM": 1.0}, {"member": "Cl", "r²SCAN": 2.0, "HSE06": 2.0, "DD-RSH-CAM": 2.0}, {"member": "Ge", "r²SCAN": -1.0, "HSE06": -1.0, "DD-RSH-CAM": -1.0}, {"member": "As", "r²SCAN": 0.0, "HSE06": 0.0, "DD-RSH-CAM": 0.0}, {"member": "Se", "r²SCAN": 1.0, "HSE06": 1.0, "DD-RSH-CAM": 1.0}, {"member": "Br", "r²SCAN": 2.0, "HSE06": 2.0, "DD-RSH-CAM": 2.0}, {"member": "Sn", "r²SCAN": -1.0, "HSE06": -1.0, "DD-RSH-CAM": -1.0}, {"member": "Sb", "r²SCAN": 0.0, "HSE06": 0.0, "DD-RSH-CAM": 0.0}, {"member": "Te", "r²SCAN": 1.0, "HSE06": 1.0, "DD-RSH-CAM": 1.0}, {"member": "I", "r²SCAN": 2.0, "HSE06": 2.0, "DD-RSH-CAM": 2.0}, {"member": "Bi", "r²SCAN": 0.0, "HSE06": 0.0, "DD-RSH-CAM": 0.0}], "agreement": {"all methods": {"on_each_member's_sign": {"agree": 12, "disagree": 0, "too_close_to_tell": 6}, "on_each_pair's_order": {"agree": 123, "disagree": 0, "too_close_to_tell": 30}}, "HSE06 against r²SCAN": {"on_each_member's_sign": {"agree": 12, "disagree": 0, "too_close_to_tell": 6}, "on_each_pair's_order": {"agree": 123, "disagree": 0, "too_close_to_tell": 30}, "mean_difference": 0.0, "mean_absolute_difference_as_percent_of_the_mean_size": 0.0, "mean_absolute_difference_in_changes_between_members_as_percent_of_their_mean_size": 0.0}, "DD-RSH-CAM against r²SCAN": {"on_each_member's_sign": {"agree": 12, "disagree": 0, "too_close_to_tell": 6}, "on_each_pair's_order": {"agree": 123, "disagree": 0, "too_close_to_tell": 30}, "mean_difference": 0.0, "mean_absolute_difference_as_percent_of_the_mean_size": 0.0, "mean_absolute_difference_in_changes_between_members_as_percent_of_their_mean_size": 0.0}}}, {"quantity": "the distance from the guest to its nearest atom at that charge, in Å", "methods_and_checks": ["It is VASP's, in the first supercell, after a search in PBEsol, and wasn't checked against measurement. Each functional relaxes from the last one's structure, and stops once it's predicted to gain under 8 meV more (16 in r²SCAN, after its first step), so distances may be a few hundredths of an Å off its own minimum, or still the last one's."], "members": [{"member": "H"}, {"member": "B", "r²SCAN": 2.07}, {"member": "C", "r²SCAN": 2.05}, {"member": "N", "r²SCAN": 2.08}, {"member": "O", "note": "It was also given starting structures that our other runs suggested, which other members may have lacked.", "r²SCAN": 2.03}, {"member": "F", "r²SCAN": 2.03}, {"member": "Si", "r²SCAN": 2.34}, {"member": "S", "r²SCAN": 2.43}, {"member": "Cl", "r²SCAN": 2.61}, {"member": "Ge", "r²SCAN": 2.36}, {"member": "As", "r²SCAN": 2.41}, {"member": "Se", "r²SCAN": 2.5}, {"member": "Br", "r²SCAN": 2.67}, {"member": "Sn", "r²SCAN": 2.47}, {"member": "Sb", "r²SCAN": 2.53}, {"member": "Te", "r²SCAN": 2.61}, {"member": "I", "r²SCAN": 2.74}, {"member": "Bi", "r²SCAN": 2.58}]}]}